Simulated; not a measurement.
{"formula": "KTl2HoCl6", "space_group": "R-3", "property": "Bader charges", "method": {"name": "r²SCAN+rVV10, with Bader's analysis of the density", "program": "our DFT code", "known_error": "In our tests on ten compounds of lanthanides with 4f in the core, our DFT code's charge on the lanthanide was 0.03 to 0.08 e higher than VASP's, and no other element's differed by more."}, "notes": ["A Bader charge is not an oxidation state: in a salt it's usually smaller, and in an alloy it also counts how the atoms share the space.", "Our own script averages the atoms' charges, and gives any maximum of the density on a bond between two like atoms of a non-metal or metalloid to those atoms.", "The values leave out spin–orbit coupling.", "The remaining notes are on the crystal's structure and ground state.", "Ho is calculated as trivalent, with its 4f electrons held in the core, so their moment and levels are left out. Its PAW file is pslibrary's, regenerated with an added f projector that was set by agreement with VASP.", "The gap in r²SCAN+rVV10 is usually too narrow, but the 4f levels that are left out, above all Pr's and Tb's, can really lie inside a wide gap, and make the real one narrower still.", "With spin–orbit coupling a gap in r²SCAN+rVV10 is usually too narrow, so it needn't be nearer the real one than the gap without.", "The ground state's values with spin–orbit coupling are our DFT code's without it, plus the changes that VASP finds in r²SCAN, since our DFT code can't add it with our PAW files that hold 4f electrons in the core."], "caution": "The crystal's structure or ground state is in some doubt; see the notes after the results.", "structure": {"cell": {"a": 7.907, "c": 17.281}, "sites": [["K", "3a", 0, 0, 0], ["Tl", "6c", 0, 0, 0.2652], ["Ho", "3b", 0, 0, 0.5], ["Cl", "18f", 0.0446, 0.2873, 0.5884]], "relaxed_in": "r²SCAN+rVV10", "starting_structure": "a calculated one from the Alexandria database"}, "values": {"mean_charges_e": {"K": 0.86, "Tl": 0.77, "Ho": 2.12, "Cl": -0.75}, "mean_basin_volumes_Å3": {"K": 21.0, "Tl": 35.1, "Ho": 14.4, "Cl": 34.0}}, "ground_state": {"method": "r²SCAN+rVV10", "program": "our DFT code", "energy_above_hull_meV_per_atom": 36, "magnetic_order_without_4f_moments": "none"}, "notes_on_the_results": {"notes": ["The remaining notes are on the crystal's structure and ground state.", "The crystal's relaxation moved far from the starting structure.", "The crystal's relaxation began in space group R3 with 10 atoms in the primitive cell, and ended within 0.03 Å of the higher symmetry of space group R-3.", "The ground state's band edges weren't searched for again with spin–orbit coupling, so its gap with that may be too wide."]}, "run_times": {"this_property": ["Our DFT code, r²SCAN+rVV10 single point with Bader charges (10 atoms, 5×5×5 k-mesh): 12 s on 4 vCPUs (AMD EPYC)."]}}